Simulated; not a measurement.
{"formula": "ZnSb2O6", "space_group": "P4_2/mnm", "property": "Mössbauer parameters", "of": {"nucleus": "121Sb"}, "method": {"name": "r²SCAN", "program": "dft", "known_error": "In our tests its isomer shifts missed 16 measured ones by 0.5 mm/s on average, and its quadrupole couplings missed 83 measured ones of various elements, three of them Sb's, by 10% in the median."}, "notes": ["The parameters are for atoms at rest. The coupling is eQVzz, for a tabulated quadrupole moment Q of −543 mb (Stone, IAEA, INDC(NDS)-0833, 2021).", "The isomer shift is against InSb, from the density at the nucleus by a straight line that is fitted to measured shifts. In our tests that line put InSb itself at +0.47 mm/s, and not at zero. How well it ranks similar crystals hasn't been tested.", "Spin–orbit coupling is left out, which can move the gradients at and beside Sb. In our tests it moved some heavy elements' by next to nothing, and Bi's in Bi₂Se₃ by over half.", "The remaining notes are on the crystal's structure and ground state.", "The gap of an oxide of Zn, Cd, In or tetravalent Sn in r²SCAN is often half the real one."], "structure": {"cell": {"a": 4.682, "c": 9.294}, "sites": [["Zn", "2a", 0, 0, 0], ["Sb", "4e", 0, 0, 0.3322], ["O", "4f", 0.3111, 0.3111, 0], ["O", "8j", 0.3007, 0.3007, 0.3267]], "relaxed_in": "r²SCAN", "starting_structure": "a measured one from the Crystallography Open Database"}, "values": {"sites": {"Sb": {"isomer_shift_mm_per_s": 8.29, "quadrupole_coupling_mm_per_s": 1.88, "Vzz_1e21_V_per_m2": -4.28, "asymmetry": 0.14, "Vzz_axis": "along c"}}}, "ground_state": {"method": "r²SCAN", "program": "dft", "energy_above_hull_meV_per_atom": 0, "magnetic_order": "none"}, "notes_on_the_results": {"notes": ["By Löwdin's projections, Sb's valence shell holds 0.99 s and 1.74 p electrons, of which the p orbital along the axis of Vzz holds 0.58 electrons, and the two across it 0.58 each on average. These counts move charge from anions to cations, so they compare only between sites with like neighbours, and to about 0.03 electron. So small an imbalance says little about the gradient. In a few test crystals an s electron was worth about −19 mm/s of shift, and a p electron +1."]}, "run_times": {"this_property": ["r²SCAN single point with electric field gradients (18 atoms, 192 k-points): 14 s on 4 vCPUs (AMD EPYC).", "r²SCAN single point (18 atoms, 192 k-points): 8 s on 4 vCPUs (AMD EPYC).", "Together these used 88 vCPU-seconds."]}}